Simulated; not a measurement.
{"formula": "ZnIn2SnAs4", "space_group": "I-42m", "property": "vacancy", "of": {"defect": "In vacancy", "ends_as": "As on In's site beside a vacancy of As", "charge": 0}, "method": {"name": "r²SCAN+rVV10 supercell, relaxed in a fixed cell", "program": "dft", "known_error": "In 25 pure metals the vacancy's energy was 0.3 eV from the measured one on average and up to 1.1 eV off, and five vacancies other than O's in compounds with a gap were 0.2 to 1.1 eV too low; no alloy or metallic compound was checked, and of magnetic compounds only two oxides, whose O vacancies were 0.3 and 0.9 eV too high."}, "notes": ["It is in a supercell of 64 atoms that repeats every 11.9 Å.", "In the compound the chemical potential of In is at most its element's, and wherever it is lower, the vacancy costs less by as much.", "This functional tends to spread electrons that may really be localised, with a distortion and a deep level, and no starting structure was made to localise a single one.", "Only the neutral defect was calculated, though in a crystal with a gap a charged one may cost less.", "The values leave out spin–orbit coupling.", "The remaining notes are on the crystal's structure and ground state.", "The ground state's two gaps alone don't show whether spin–orbit coupling has inverted the bands.", "With spin–orbit coupling a gap in r²SCAN+rVV10 is usually too narrow, unless the bands are inverted, so it needn't be nearer the real one than the gap without."], "caution": "The crystal's structure or ground state is in some doubt; see the notes after the results.", "structure": {"cell": {"a": 5.955, "c": 11.964}, "sites": [["Zn", "2a", 0, 0, 0], ["In", "4d", 0, 0.5, 0.25], ["Sn", "2b", 0, 0, 0.5], ["As", "8i", 0.2389, 0.2389, 0.1193]], "relaxed_in": "r²SCAN+rVV10", "starting_structure": "a calculated one from the Materials Project"}, "values": {"formation_energy_with_its_atom_put_in_its_element_eV": 2.74, "the_same_with_no_atom_moved_eV": 4.12, "element_as": "fcc In (space group Fm-3m)", "change_of_net_moment_muB": null}, "ground_state": {"method": "r²SCAN+rVV10", "program": "dft", "energy_above_hull_meV_per_atom": 6, "magnetic_order": "none"}, "notes_on_the_results": {"notes": ["Relaxing moves the nearest atoms: 4 As by 0.12 to 2.44 Å inwards. One As atom moves into the empty site and leaves its own, so the defect is an antisite beside a vacancy of As. The distances that shorten by 0.4 Å or more, to under 3.6 Å, are 2 As–As from 4.32 to 2.50 Å, 1 As–As from 4.22 to 2.55 Å and 1 In–Sn from 4.22 to 3.31 Å.", "It has no moment in this cell, where both spins share an odd number of electrons equally, though a lone vacancy would have at least one unpaired. A state with 0.8 μB lies 0.03 eV lower in this cell. It was set aside, since it lies higher once each has its estimated correction for band filling. That estimate is rough for such a vacancy, so its moment is unsure. The crystal's gap in r²SCAN+rVV10 is 0.21 eV, and the vacancy leaves 1.0 electrons in the conduction band or near it. Electrons or holes crowd the band of so small a cell, and an estimate of that, 0.40 eV, has been taken off the energy. Even so, the vacancy's energy can lie 0.5 eV from a lone one's.", "A learned potential (PET-OMat) gave DFT its first guess, and found no other low minimum by pushing the atoms around this vacancy. Three further starting structures for DFT had a new bond between two of the vacancy's anions, or one anion moved into the empty site. One of the first kind gave the lowest form. Also relaxed: the same site from its first guess, 0.63 eV higher (its largest move is As's 0.38 Å).", "The remaining notes are on the crystal's structure and ground state.", "In r²SCAN+rVV10, a gap as narrow as this crystal's is often half the real one, or less."]}, "run_times": {"this_property": ["The learned potential PET-OMat, relaxations of a supercell with a vacancy (63 atoms, 1 defect position): 38 s on 16 vCPUs (AMD EPYC).", "r²SCAN+rVV10 relaxation in a fixed cell, 8 runs (9 k-points): from 23 s (63 atoms, 5 steps) to 4.2 min (63 atoms, spin-polarised, 6 steps) on 16 vCPUs, summing to 13 min.", "r²SCAN+rVV10 single point, 12 runs (63 atoms): from 24 s to 1.9 min (both of those: 9 k-points, spin-polarised) on 16 vCPUs, summing to 12 min.", "r²SCAN+rVV10 single point (8 atoms, 72 k-points): 8 s on 4 vCPUs (Intel Xeon 6975P-C).", "Together these used 6.8 vCPU-hours.", "Its runs, timed or not, include those on the perfect crystal, but not any shared ones behind its element's energy."]}}